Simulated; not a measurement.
{"formula": "Ca5Al2", "space_group": "Ibam", "property": "orbital make-up of the electronic states", "method": {"name": "r²SCAN, with Löwdin's projections of the states", "program": "our DFT code", "known_error": "In our tests on 61 crystals, our DFT code and VASP agreed within 0.05 eV on a centre and 1 point on a share nine times in ten, but another choice of orbitals often changes a share by 10 to 60% of itself, and typically moves a centre by 0.1 eV, or by 0.3 for an early metal's d and 0.7 for a metal's p."}, "notes": ["Our DFT code projects the states on free atoms' orbitals, made orthogonal by Löwdin's method, and our own script averages over energy, so counts and shares are approximate.", "A shell's centre is the mean energy of the middle 80% of its filled states, over all its element's atoms, and its marks are the means around their 10% and 90% points. Its count includes its share of the bonds, so a formally empty shell has one too.", "Energies are from the Fermi level, and states are counted down to −17 eV. A shell may have gaps between its marks, so its centre is a mean and needn't be a level. Weight in a distant band can pull a mark far out, and the centre too.", "Densities of states are of both spins, and are converged to about 5%, except beside narrow peaks and in dips. Those at the Fermi level are averaged over about 0.1 eV, so beside a steep edge they take in its tail.", "The rest of the states lies in shells that aren't named, such as most elements' outer s, or in no orbital, as between the atoms. Most metals' empty p shells aren't projected on, so their neighbours' counts and shares take in part of that weight.", "The empty d shell of Ca is projected on for the shares, and not for the counts.", "The d shell of Ca is wide enough to take in part of the neighbours' states, so its weight at the Fermi level can be too high."], "structure": {"cell": {"a": 7.873, "b": 15.948, "c": 7.136}, "sites": [["Ca", "4a", 0, 0, 0.25], ["Ca", "8g", 0, 0.2328, 0.25], ["Ca", "8j", 0.149, 0.4176, 0], ["Al", "8j", 0.2462, 0.6227, 0]], "relaxed_in": "r²SCAN", "starting_structure": "a calculated one from the Alexandria database"}, "values": {"filled_shells": {"Al 3p": {"electrons_per_atom": 3.8, "centre_eV": -0.94, "lower_mark_eV": -2.2, "upper_mark_eV": -0.2}}, "states_at_the_fermi_level_per_eV_per_atom": 0.34, "mean_states_per_eV_per_atom_in_ranges_from_the_fermi_level": {"−1.5 to 0 eV": 0.77, "−0.3 to 0 eV": 0.88, "0 to 0.3 eV": 0.23, "0 to 1.5 eV": 0.75}, "shares_at_the_fermi_level_percent": {"Al 3p": 48, "Ca 3d": 40, "the rest": 11}, "states_at_the_fermi_level_per_eV_per_atom_of_its_element": {"Ca 3d": 0.19, "Al 3p": 0.58}}, "ground_state": {"method": "r²SCAN", "program": "our DFT code", "energy_above_hull_meV_per_atom": 24, "magnetic_order": "none"}, "notes_on_the_results": {"notes": ["Within 1.5 eV of the Fermi level the density of states, per eV and atom and averaged over about 0.1 eV, is highest (1.38) at −0.35 eV. It stays above half of that from −0.97 to −0.12 eV. Within 1.5 eV of the Fermi level it is lowest (0.20) at +0.15 eV."]}, "run_times": {"this_property": ["Our DFT code, r²SCAN single point with density of states, 2 runs (14 atoms, 6×6×6 k-mesh, 10×10×10 k-mesh for the density of states): 39 s each on 16 vCPUs (AMD EPYC).", "Of these, the runs added for the analysis of the shells (methods run: r²SCAN) used 10 vCPU-minutes.", "Of these, the runs added for the analysis of the Fermi level (methods run: r²SCAN) used 10 vCPU-minutes.", "A calculation may also rest on runs that weren't added for it."]}}